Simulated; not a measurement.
{"formula": "CsBiF6", "space_group": "R-3", "property": "elastic stiffness", "method": {"name": "r²SCAN, from the stresses under strains of about 1% with the atoms relaxed, at 0 K", "program": "dft", "known_error": "In our tests of r²SCAN on semiconductors and insulators without moments, the bulk modulus was typically 6% from the measured one (167 crystals), and the shear modulus 4%, mostly too high (57)."}, "notes": ["The constants are the independent ones, in Voigt's notation, with x along a and y in the plane of a and b.", "The first three moduli are a polycrystal's, as Hill's means of Reuss's and Voigt's bounds, and they give the sound speeds and the Debye temperature. The hydrostatic bulk modulus is a single crystal's, in the limit of zero pressure. The minimum conductivity is Cahill's estimate of what vibrations alone would carry in the same solid fully disordered, at high temperature, and isn't the crystal's.", "An elastically stable crystal can still have unstable vibrations.", "The values leave out spin–orbit coupling.", "The remaining notes are on the crystal's structure and ground state.", "The gap of a halide in r²SCAN is typically 25 to 35% too narrow, by our tests."], "caution": "Some of these results are doubtful; see the notes after them.", "values": {"bulk_modulus_GPa": 14.1, "shear_modulus_GPa": 6.7, "young_modulus_GPa": 17.4, "poisson_ratio": 0.29, "elastically_stable": true, "elastic_constants_GPa": {"C11": 31.1, "C12": 9.2, "C13": 3.8, "C33": 31.7, "C44": 2.8, "C14": -1.0, "C15": -0.6}, "density_g_per_cm3": 5.04, "hydrostatic_bulk_modulus_GPa": 14.1, "bulk_modulus_bounds_GPa": [14.1, 14.1], "shear_modulus_bounds_GPa": [5.0, 8.5], "universal_anisotropy_index": 3.5, "bulk_over_shear_modulus": 2.11, "young_moduli_along_x_y_z_GPa": [27.3, 27.3, 31.0], "linear_compressibilities_along_x_y_z_per_TPa": [22.3, 22.3, 26.2], "longitudinal_sound_speed_km_per_s": 2.14, "transverse_sound_speed_km_per_s": 1.15, "mean_sound_speed_km_per_s": 1.29, "debye_temperature_K": 144, "minimum_lattice_thermal_conductivity_W_per_m_K": 0.35}, "structure": {"cell": {"a": 7.975, "c": 8.173}, "sites": [["Cs", "3a", 0, 0, 0], ["Bi", "3b", 0, 0, 0.5], ["F", "18f", 0.0503, 0.2229, 0.6456]], "relaxed_in": "r²SCAN", "starting_structure": "a measured one from the Crystallography Open Database"}, "ground_state": {"method": "r²SCAN", "program": "dft", "energy_above_hull_meV_per_atom": 0, "magnetic_order": "none"}, "notes_on_the_results": {"notes": ["The crystal is so anisotropic that its polycrystal's shear modulus, and what follows from that, is only a rough guide."]}, "run_times": {"this_property": ["r²SCAN relaxation in a fixed cell for the elastic constants, 4 runs (8 atoms, 128 k-points, 4 steps): 9 to 13 s each on 16 vCPUs (AMD EPYC), summing to 41 s.", "r²SCAN relaxation in a fixed cell for the elastic constants (8 atoms, 128 k-points, 3 steps): 12 s on 4 vCPUs (AMD EPYC).", "Together these used 12 vCPU-minutes."]}}